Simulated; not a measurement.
{"step": "Si2Cl6* → SiCl2SiCl3* + Cl*", "covered_by": "PF3*, 4 in the cell, or 3.4 a nm²", "face": "CoSi(100)", "about": "Part of a network of reactions for the thermal atomic layer deposition of CoSi on itself. The slab was cut from the crystal at rev-vdW-DF2's lattice (a = 4.419 Å), and is 7.5 Å thick, with its lowest 50% of atoms held and Co and Si outermost. In rev-vdW-DF2 it had the lowest surface energy, by only 1 to 3%, of 29 endings of 6 low-index faces that aren't polar, each in its smallest cell, at chemical potentials midway between those of the film's equilibria with its two neighbouring solids. In rev-vdW-DF2's tests of this slab with Cl, CO and an adatom, a finer k-mesh than the energies' moved an energy of adsorption by up to 0.008 eV (0.5%), a wider cell (where the site was the same) by 0.005 eV (0.3%), and more held layers by 0.01 eV (0.7%), where the percentages are of those energies' mean size. The clean slab has no moment in rev-vdW-DF2, but r²SCAN+rVV10 has a magnetic state that is 20 meV an atom lower, which isn't used.", "method": "Plane-wave PAW DFT in our DFT code. rev-vdW-DF2 made the structures and vibrations, from starts that learned potentials proposed, and r²SCAN+rVV10, optB88-vdW and RPBE are single points on those structures. optB88-vdW is close kin to rev-vdW-DF2, so their agreement shows little. RPBE has no dispersion, so it binds large fragments too weakly, to the slab and to each other. A star marks what is adsorbed. Energies are electronic, with no zero-point energy unless they say so. PET-MAD ran with D3 dispersion. The slab is Co48Si48, with its lowest 48 atoms held, in a cell of 1.17 nm² by 27.5 Å, with a dipole correction. Its k-mesh is 2×2 shifted for structures and 3×3 for energies, which are extrapolated from a Gaussian smearing of 0.2 eV. Each energy had a search for lower electronic states. rev-vdW-DF2's also tested for a magnet, and the other methods have spin only where it found one. In a bond or a structure the slab's atoms are marked (s) and the layer's (l), and z is from the slab's highest atom under the layer alone. Atoms count as bonded within 1.22 times the sum of their covalent radii plus 0.1 Å, and hollows of different stacking aren't told apart. Wavenumbers are with the slab held still, so by the reduced mass the stretch of a bond to one of its atoms is too low, by up to about half where that atom is much the lighter. The layer is held still too, so the stretch of a heavy atom's bond to one of its light atoms can be several times too low. The layer's copies are spectators, and whatever the equation names is added to them. Every structure has that same count, which stay whole on the slab but are arranged anew, and its energy is taken against the layer alone, as its own search arranged it, which needn't be the lowest way. What is added can squeeze the spectators into the rest of a small cell, which can cost more than on a wide face at this coverage. Only a metal atom that is added, bare or in a complex, may bond to spectators, and not if one of its ligands is their like. Any other bond to one counts as another species, and so as another step. Whether such a layer would form, or last at a process's temperature, isn't tested here. Each reactant and product is at its lowest found, in a cell of its own with the whole layer. But Si2Cl6* was sought by landing the free molecule, so a lower form may lie behind a barrier. A path may pass through such a form, and the values still count from the given one.", "the_layer_alone_in_rev-vdW-DF2": {"copies_by_their_bonds": {"P to 1 Co": 4}}, "search": "The learned potential PET-MAD began 18 scans and 40 guesses with the bonds half made, tried tops in 64 further arrangements of the spectators, and refined the lowest. DFT tried 2 of its lowest paths, and a lower one may exist. Moves between sites, of the spectators too, are taken to be faster than the step.", "known_errors": ["Against 15 barriers of small molecules on Ru, Rh, Ir and NiAl, derived from measurements (three are those of functionals that match molecular beams, one of them RPBE), the mean absolute error was 0.41 eV (46% of the mean size) in rev-vdW-DF2, 0.50 (55%) in r²SCAN+rVV10, 0.35 (39%) in optB88-vdW and 0.16 (18%) in RPBE. On average rev-vdW-DF2 put the 7 from the gas 0.56 eV (77%) too low, the 5 splittings on the surface 0.29 eV (31%) too low and the 3 recombinations 0.28 eV (22%) too high. In rev-vdW-DF2, 29 differences between them of over 0.2 eV (0.87 on average) were 58% off, and 86% had the right sign. So rev-vdW-DF2 missed our pass mark (0.2 eV and 25%, with differences under 50% off and 85% right in sign). RPBE met it. Trends between faces are barely tested. No measured case had a halogen, a precursor or a large ligand, or was on Mo or a silicide.", "That check is of clean faces. Among spectators only two values were checked, water's binding among O on Ru and CO's barrier to burning among O on Rh (with 0.44 of a layer, against the measured 0.5), and the mean absolute error was 0.18 eV (20% of the mean size) in rev-vdW-DF2, 0.33 (37%) in r²SCAN+rVV10, 0.18 (21%) in optB88-vdW and 0.27 (30%) in RPBE. These are too few for a pass.", "A lower arrangement may exist. A fragment that is no step's reactant has seldom had such a start.", "Of 161 random states and tops on covered faces, a search twice as long from another seed found one lower by over 0.1 eV for 29 (18%), by 1.12 eV at most, and only a higher one for 25. It found one for 1 of the 2 that had none.", "In 14 random cases with no spin in the narrower cells, VASP's r²SCAN+rVV10 gave the saddles' heights over their two ends within 0.008 eV of this program's on average (1.0% of their mean size), and 0.04 eV at worst."], "outcome": "The top is a saddle that was converged on DFT's forces, with a negative curvature along its mode. DFT relaxations from its two sides gave the structures before and after it. Those could stop at 0.05 eV/Å, so either may be a shelf and no true minimum.", "top_above_the_reactants_eV": {"covered": {"rev-vdW-DF2": 0.17, "r²SCAN+rVV10": 0.16, "optB88-vdW": 0.15, "RPBE": 0.16, "range": "0.02 eV, 13% of their mean size (0.02 eV without RPBE)"}, "clean": {"rev-vdW-DF2": 0.16, "r²SCAN+rVV10": 0.21, "optB88-vdW": 0.11, "RPBE": 0.09}}, "top_above_the_free_molecule_eV": {"covered": {"rev-vdW-DF2": -0.88, "r²SCAN+rVV10": -1.06, "optB88-vdW": -1.1, "RPBE": 1.3, "range": "2.40 eV, 221% of their mean size (0.22 eV without RPBE)", "signs": "differ, but only by RPBE's"}, "clean": {"rev-vdW-DF2": -1.58, "r²SCAN+rVV10": -1.65, "optB88-vdW": -1.67, "RPBE": 0.23}}, "rise_of_the_top_from_the_clean_face_eV": {"rev-vdW-DF2": 0.7, "r²SCAN+rVV10": 0.59, "optB88-vdW": 0.57, "RPBE": 1.06, "range": "0.49 eV, 67% of their mean size (0.13 eV without RPBE)", "signs": "agree"}, "entrance": "PET-MAD pressed the molecule through the layer onto the slab and lifted it off in several ways, and DFT relaxed only the highest point of the lowest one or two, with the height of its centre held and springs that keep its bonds from stretching far, which can raise it. A point whose layer then moved by over 0.8 Å is passed over, so the easiest way in may be lower. It lay 4.7 Å from the slab, and at -0.27 eV against the free molecule in rev-vdW-DF2. So no clear barrier over the gas was seen, but the potential may hide one further in. The layer moved by up to 0.6 Å in that relaxation, so a point further in may lie higher.", "rates": {"about": "By transition-state theory, at kT/h over the highest in free energy of the top and the two sides, with no tunnelling, diffusion or count of equivalent paths. Where two fragments meet, a constant is per site, and is to be multiplied by both coverages. The adsorbate's atoms vibrate harmonically on a rigid slab, with imaginary modes and those under 50 cm⁻¹ raised to that, which understates the entropy of what is loosely bound. They leave out the layer's own vibrations and the entropy of its arrangements. The products apart have no energy here, so no rise to them is counted.", "°C": [200, 300, 400], "forward": {"rev-vdW-DF2_zero_point_change_to_the_top_eV": -0.01, "rev-vdW-DF2_prefactor_over_the_top_at_300_°C_per_s": "4.9e+12", "log10_rate_constant_per_s": {"rev-vdW-DF2": [11.0, 11.3, 11.5], "r²SCAN+rVV10": [11.0, 11.3, 11.5], "optB88-vdW": [11.2, 11.4, 11.6], "RPBE": [11.1, 11.4, 11.6], "range": [0.2, 0.1, 0.1], "range_without_RPBE": [0.2, 0.1, 0.1]}}, "from_the_gas": {"about": "Of an ideal gas that is trapped at every collision, and then either leaves or takes this step, on 15 sites a nm². It assumes a free way to where the path begins, which may be a ready hole in the layer, so the real chance may be orders of magnitude lower.", "collisions_per_site_and_s_at_10_Pa": [4900.0, 4500.0, 4100.0], "log10_chance_per_collision_if_the_way_in_is_free": {"rev-vdW-DF2": [0.0, 0.0, -0.1], "r²SCAN+rVV10": [0.0, 0.0, 0.0], "optB88-vdW": [0.0, 0.0, 0.0], "RPBE": [-19.9, -17.3, -15.4], "range": [19.9, 17.3, 15.4], "range_without_RPBE": [0.0, 0.0, 0.1]}}}, "in_rev-vdW-DF2": {"apart": {"Si2Cl6*": "Si to 1 Si; Cl to 1 Co (×2)"}, "along_the_path": {"before": {"eV_against_the_top_on_the_structures_mesh": -0.17, "parting_Si5–Cl8_Å": 2.36, "bonded": "Si to 1 Si; Cl to 1 Co (×2)"}, "top": {"eV_against_the_top_on_the_structures_mesh": 0.0, "parting_Si5–Cl8_Å": 3.1, "bonded": "Si to 1 Si; Cl to 1 Co; Cl to 1 Co and 1 Si"}, "after": {"eV_against_the_top_on_the_structures_mesh": -0.04, "parting_Si5–Cl8_Å": 3.5, "bonded": "Si to 1 Si; Cl to 1 Co; Cl to 1 Co and 1 Si"}}, "at_the_top": {"bonds_to_the_slab_Å": {"Si5–Si(s)": [2.44], "Cl7–Co(s)": [2.31], "Cl8–Co(s)": [2.26], "Cl8–Si(s)": [2.64]}, "own_bonds_Å": {"Cl1–Si2": 2.05, "Si2–Cl3": 2.05, "Si2–Cl4": 2.06, "Si2–Si5": 2.41, "Si5–Cl6": 2.1, "Si5–Cl7": 2.21}, "bader_charge_e": -0.64, "bader_charges_e": {"Cl1": -0.71, "Si2": 2.13, "Cl3": -0.71, "Cl4": -0.71, "Si5": 1.19, "Cl6": -0.71, "Cl7": -0.62, "Cl8": -0.5}, "work_function_eV": {"the_layer_alone": 5.47, "with_it": 5.71}, "wavenumbers_cm-1": "68i 24 31 33 75 82 86 98 107 126 130 146 174 182 193 213 245 247 358 375 463 520 558 566", "to_the_nearest_spectators_Å": ["Si5–F(l) 3.04", "Cl8–F(l) 3.12", "Cl6–F(l) 3.35"], "structure_Å": "Cl1 0.00 0.00 5.42; Si2 1.11 1.61 4.80; Cl3 0.15 3.32 5.40; Cl4 2.94 1.48 5.73; Si5 1.64 1.78 2.45; Cl6 2.77 3.55 2.68; Cl7 3.33 0.38 2.27; Cl8 -0.61 3.86 2.00; Si(s) 1.11 1.53 0.08; Co(s) 3.31 0.39 -0.04; Si(s) -2.01 4.62 -0.10; Co(s) 0.08 3.63 -0.14; F(l) 0.17 -0.88 2.51; F(l) -1.78 1.10 2.87; F(l) 6.00 2.75 3.04"}}, "notes": ["In RPBE the reactant lies above the free molecule at this structure, so barriers and rates from that state mean little there."], "doubts": ["Some of these results are doubtful; see the notes after them."], "notes_on_the_results": {"doubts": ["In rev-vdW-DF2 2 of 5 starts of Si2Cl6* on the clean face didn't stay as they were. The lowest of those became SiCl2SiCl3* + Cl*, 0.03 eV above the given state, which may be short-lived."]}, "run_times": ["a search for a fragment's layers with the learned potential PET-MAD (132 atoms): 3,594 s on 16 vCPUs (AMD EPYC).", "anneals by molecular dynamics, and relaxations with a learned potential, and not DFT (112 atoms): 100 s on one shared H100.", "relaxations with a learned potential, and not DFT (112 atoms): 2 s on one shared H100.", "rev-vdW-DF2 relaxation of a slab in our DFT code, 4 runs (112 atoms): 88 to 221 s each on 16 vCPUs (AMD EPYC).", "rev-vdW-DF2 single point on a slab in our DFT code, with a search for lower electronic states, 4 runs (112 to 120 atoms): 30 to 1,644 s each on 16 vCPUs (AMD EPYC, Intel Xeon).", "a search for a fragment's poses with the learned potential PET-MAD (104 atoms): 1,308 s on 16 vCPUs (AMD EPYC).", "a search for a step's saddles with the learned potential PET-MAD, 2 runs (104 to 120 atoms): 881 to 1,719 s each on 16 vCPUs (AMD EPYC).", "a search for a fragment's poses among spectators with the learned potential PET-MAD (120 atoms): 1,300 s on 16 vCPUs (AMD EPYC).", "rev-vdW-DF2 search for a saddle and its ends in our DFT code, with the learned potential PET-MAD choosing the steps (120 atoms): 1,339 s on 16 vCPUs (Intel Xeon).", "r²SCAN+rVV10 single point on a slab in our DFT code, with a search for lower electronic states, 2 runs (112 to 120 atoms): 384 to 385 s each on 16 vCPUs (Intel Xeon).", "optB88-vdW single point on a slab in our DFT code, with a search for lower electronic states, 2 runs (112 to 120 atoms): 100 to 111 s each on 16 vCPUs (Intel Xeon).", "RPBE single point on a slab in our DFT code, with a search for lower electronic states, 2 runs (112 to 120 atoms): 61 to 110 s each on 16 vCPUs (AMD EPYC, Intel Xeon).", "rev-vdW-DF2 force constants of an adsorbate by finite differences in our DFT code, 2 runs (120 atoms): 408 to 506 s each on 16 vCPUs (AMD EPYC)."]}